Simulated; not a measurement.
{"formula": "C12H9ClN2S", "space_group": "P-1", "property": "effective masses", "method": {"name": "r²SCAN+rVV10 without spin–orbit coupling or phonons, as the bare bands' conductivity masses, averaged over each edge's carriers at 300 K", "program": "The DFT code and BoltzTraP2 26.3.1"}, "notes": ["A carrier's mass is the harmonic mean over directions.", "The distance to the next band is the least at one k-point, among the states within 0.1 eV of the edge.", "Values are capped at 50 mₑ. A heavier mass is only rough, and the interpolation's noise can make it far too light.", "Coordinates of k are in the reciprocal axes of the conventional cell.", "The remaining notes are on the crystal's structure and ground state.", "In a crystal of molecules, the gap in r²SCAN+rVV10 was typically 35 to 45% narrower than by G₀W₀ in our tests."], "values": {"electron_mass_mₑ": 4.0, "electron_masses_by_direction_mₑ": {"at 10° from [111]": 1.9, "at 16° from b": 5.2, "at 24° from [10−1]": 27}, "electron_density_of_states_mass_mₑ": 6.3, "effective_density_of_conduction_states_at_300_K_per_cm3": 4e+20, "conduction_bottom_at": "near k = (0.34, −0.49, 0.26)", "distance_to_the_next_conduction_band_eV": 0.06, "hole_mass_mₑ": 7.7, "hole_masses_by_direction_mₑ": {"at 26° from the normal to the ac plane": 4.4, "at 6° from [1−11]": 6.9, "at 27° from [10−1]": "over 50"}, "hole_density_of_states_mass_mₑ": 8.3, "effective_density_of_valence_states_at_300_K_per_cm3": 6e+20, "valence_top_at": "zone-boundary point k = (0.5, 0, −0.5)", "distance_to_the_next_valence_band_eV": 0.23}, "structure": {"cell": {"a": 6.933, "b": 7.555, "c": 10.327, "alpha": 92.74, "beta": 89.79, "gamma": 98.96}, "sites": [["C", "2i", 0.0272, 0.4534, 0.2361], ["C", "2i", 0.0888, 0.2956, 0.027], ["C", "2i", 0.1008, 0.7832, 0.0018], ["C", "2i", 0.0929, 0.5551, 0.3468], ["C", "2i", 0.1019, 0.1591, 0.8427], ["C", "2i", 0.1189, 0.0288, 0.312], ["C", "2i", 0.1583, 0.4043, 0.1425], ["C", "2i", 0.2164, 0.9768, 0.2068], ["C", "2i", 0.2926, 0.6074, 0.3653], ["C", "2i", 0.358, 0.4619, 0.1627], ["C", "2i", 0.4247, 0.0232, 0.1729], ["C", "2i", 0.426, 0.5621, 0.2739], ["H", "2i", -0.0095, 0.5954, 0.4174], ["H", "2i", 0.1287, 0.5867, 0.7778], ["H", "2i", 0.1802, 0.1146, 0.3929], ["H", "2i", 0.2366, 0.784, 0.951], ["H", "2i", 0.4367, 0.0996, 0.0849], ["H", "2i", 0.419, 0.3948, 0.7112], ["H", "2i", 0.4613, 0.4284, 0.0903], ["H", "2i", 0.4912, 0.9024, 0.1532], ["H", "2i", 0.5045, 0.1047, 0.2509], ["N", "2i", 0.0903, 0.8702, 0.1207], ["N", "2i", 0.2153, 0.258, 0.9289], ["S", "2i", 0.1309, 0.0505, 0.6942], ["Cl", "2i", 0.3764, 0.7353, 0.5042]], "relaxed_in": "r²SCAN+rVV10", "starting_structure": "a measured one from the Crystallography Open Database"}, "ground_state": {"method": "r²SCAN+rVV10", "program": "dft", "energy_above_hull_meV_per_atom": 275, "magnetic_order": "none"}, "notes_on_the_results": {"notes": ["Holes, whose edge lies at the zone-boundary point k = (0.5, 0, −0.5): 4.37 mₑ at 26° from the normal to the ac plane, 6.86 at 6° from [1−11] and 58 at 27° from [10−1], with a harmonic mean of 7.65. Their density-of-states mass, with all bands and valleys, is 8.29 mₑ. At the edge's own wavevector, the next band lies 0.54 eV lower. Among the states within 0.1 eV of the edge, that vertical distance falls to about 0.23 eV."], "on_the_method": {"known_error": "We have no test on crystals of molecules or on bands as narrow as its electrons' and holes', whose masses depend strongly on the functional, and whose real carriers often hop as small polarons."}}, "run_times": {"this_property": ["r²SCAN+rVV10 single point with band energies, 6 runs (50 atoms, 18 k-points): from 7 s (bands at 2 k-points) to 1.7 min (bands at 305 k-points) on 16 vCPUs, summing to 4.4 min.", "BoltzTraP2, band interpolation and Boltzmann transport (50 atoms, 6 bands, 579 irreducible k-points): 5 s on 4 vCPUs (AMD EPYC).", "Together these used 70 vCPU-minutes."]}}